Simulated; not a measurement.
{"formula": "Fr2NaBiBr6", "space_group": "Fm-3m", "property": "effective masses", "method": {"name": "r²SCAN+rVV10 without spin–orbit coupling or phonons, as the bare bands' conductivity masses, averaged over each edge's carriers at 300 K", "program": "The DFT code and BoltzTraP2 26.3.1", "known_error": "Without spin–orbit coupling, masses in compounds of Tl, Pb, Bi, Po or At can be far off, and in our tests on two lead chalcogenides were about four times the measured ones or more."}, "notes": ["The distance to the next band is the least at one k-point, among the states within 0.1 eV of the edge.", "Spin–orbit coupling on its heavy atoms can change the masses markedly.", "The remaining notes are on the crystal's structure and ground state.", "Nearly all the compounds of Fr from which the hull is built are copies of like elements' compounds, so a missing competing phase is likelier than usual.", "Without spin–orbit coupling, the gap in r²SCAN+rVV10 of a compound of Pb, Bi or Po can be far wider than the real one, as it is in PbTe and Bi₂Te₃.", "With spin–orbit coupling a gap in r²SCAN+rVV10 is usually too narrow, so it needn't be nearer the real one than the gap without."], "caution": "Some of these results are doubtful; see the notes after them.", "values": {"electron_mass_mₑ": 0.47, "electron_density_of_states_mass_mₑ": 1.2, "effective_density_of_conduction_states_at_300_K_per_cm3": 3.4e+19, "conduction_bottom_at": "L", "distance_to_the_next_conduction_band_eV": 0.9, "hole_mass_mₑ": 2.3, "hole_density_of_states_mass_mₑ": 7.2, "effective_density_of_valence_states_at_300_K_per_cm3": 4.8e+20, "valence_top_at": "W", "distance_to_the_next_valence_band_eV": 0.2}, "structure": {"cell": {"a": 11.373}, "sites": [["Fr", "8c", 0.25, 0.25, 0.25], ["Na", "4a", 0, 0, 0], ["Bi", "4b", 0.5, 0.5, 0.5], ["Br", "24e", 0.2505, 0, 0]], "relaxed_in": "r²SCAN+rVV10", "starting_structure": "a guess, made by putting other elements into another crystal's structure, with its cell estimated from like compounds, by learned potentials and a fit to DFT's volumes"}, "ground_state": {"method": "r²SCAN+rVV10", "program": "dft", "energy_above_hull_meV_per_atom": 1, "magnetic_order": "none"}, "notes_on_the_results": {"notes": ["With spin–orbit coupling the conduction bottom is at Γ, so the electrons' masses may differ from these."]}, "run_times": {"this_property": ["r²SCAN+rVV10 single point with band energies, 2 runs (10 atoms, 3×3×3 k-mesh): 29 s (bands at 10 k-points) and 46 s (bands at 39 k-points) on 4 vCPUs (Intel Xeon).", "r²SCAN+rVV10 single point with band energies, 4 runs (10 atoms, 3×3×3 k-mesh): from 15 s (bands at 69 k-points) to 42 s (bands at 320 k-points) on 16 vCPUs (Intel Xeon), summing to 2.0 min.", "BoltzTraP2, band interpolation and Boltzmann transport (10 atoms, 7 bands, 256 irreducible k-points): 6 s on 4 vCPUs (AMD EPYC).", "Together these used 38 vCPU-minutes."]}}